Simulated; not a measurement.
{"formula": "SmCoB5O10", "space_group": "P2_1/c", "property": "effective masses", "method": {"name": "r²SCAN+U without spin–orbit coupling or phonons, as the bare bands' conductivity masses, averaged over each edge's carriers at 300 K", "program": "Our DFT code and BoltzTraP2 26.3.1"}, "notes": ["A carrier's mass is the harmonic mean over directions.", "The distance to the next band is the least at one k-point, among the states within 0.1 eV of the edge.", "A density-of-states mass is that of one band with both spins which would hold as many carriers.", "Real 4f levels, which are left out, can lie within the gap, and then take the place of a band edge.", "The moments are held in their order, which a real crystal may have lost at 300 K. Another order, even of nearly the same energy, can halve or double a heavy mass.", "Values are capped at 50 mₑ. A heavier mass is only rough, and the interpolation's noise can make it far too light.", "These masses can depend strongly on the U, and with the same U two codes differed by a quarter in one of our tests. Real carriers in such a crystal may hop as small polarons, which are left out.", "Coordinates of k are in the reciprocal axes of the conventional cell.", "The remaining notes are on the crystal's structure and ground state.", "Sm is calculated as trivalent, with its 4f electrons held in the core, so their moment and levels are left out. Its PAW file is pslibrary's, regenerated with an added f projector that was set by agreement with VASP.", "Sm's empty 4f level may really lie below the conduction band, and narrow the gap.", "In our tests on oxides, the gap in r²SCAN with a U missed measured ones by 0.5 eV on average, and was about as often too wide as too narrow.", "r²SCAN+U can choose the wrong magnetic order, or give one to a crystal that really has none."], "caution": "Some of these results are doubtful; see the notes after them.", "structure": {"cell": {"a": 8.628, "b": 7.606, "c": 12.416, "beta": 130.79}, "sites": [["Sm", "4e", 0.0531, 0.1863, 0.2359], ["Co", "4e", 0.4709, 0.5912, 0.8727], ["B", "4e", 0.0903, 0.6727, 0.6074], ["B", "4e", 0.1545, 0.596, 0.0002], ["B", "4e", 0.2725, 0.0332, 0.0526], ["B", "4e", 0.3489, 0.5788, 0.2622], ["B", "4e", 0.4819, 0.1862, 0.913], ["O", "4e", 0.0273, 0.7243, 0.9857], ["O", "4e", 0.0894, 0.1077, 0.9147], ["O", "4e", 0.1161, 0.5449, 0.8814], ["O", "4e", 0.207, 0.716, 0.2368], ["O", "4e", 0.2273, 0.5232, 0.6442], ["O", "4e", 0.3159, 0.5342, 0.1321], ["O", "4e", 0.3185, 0.085, 0.8081], ["O", "4e", 0.3225, 0.6269, 0.5091], ["O", "4e", 0.428, 0.1526, 0.4288], ["O", "4e", 0.4463, 0.1506, 0.1312]], "relaxed_in": "r²SCAN+U (U = 2.3 eV on Co)", "starting_structure": "a measured one from the Crystallography Open Database"}, "values": {"electron_mass_mₑ": "over 50", "electron_masses_by_direction_mₑ": {"at 14° from the normal to the bc plane": "over 50", "along b": "over 50", "at 14° from c": "over 50"}, "electron_density_of_states_mass_mₑ": 26, "effective_density_of_conduction_states_at_300_K_per_cm3": 3.4e+21, "conduction_bottom_at": "zone-boundary point k = (0.5, 0, −0.5)", "distance_to_the_next_conduction_band_of_its_spin_eV": 0.0, "distance_to_the_conduction_bottom_of_the_other_spin_eV": 1.97, "hole_mass_mₑ": 32, "hole_masses_by_direction_mₑ": {"at 5° from c": 25, "along b": 27, "at 5° from the normal to the bc plane": "over 50"}, "hole_density_of_states_mass_mₑ": 9.9, "effective_density_of_valence_states_at_300_K_per_cm3": 7.8e+20, "valence_top_at": "Γ", "distance_to_the_next_valence_band_of_its_spin_eV": 0.0, "distance_to_the_valence_top_of_the_other_spin_eV": 0.21}, "ground_state": {"method": "r²SCAN+U", "program": "our DFT code", "energy_above_hull_meV_per_atom": 0, "magnetic_order_without_4f_moments": "ferromagnetic", "kind_of_order_is_decided_in_this_method": false}, "notes_on_the_results": {"notes": ["The conduction band comes within 0.02 eV of its bottom at Γ too.", "Electrons, whose edge lies at the zone-boundary point k = (0.5, 0, −0.5): 310 mₑ at 14° from the normal to the bc plane, 340 along b and 450 at 14° from c, with a harmonic mean of 360. Their band comes within 0.02 eV of that edge at Γ, where the gap counts as direct. Their density-of-states mass, that of one band with both spins which would hold as many carriers as all their valleys do, is 26.5 mₑ. Two bands of one spin meet at the edge, to within 5 meV. The other spin's edge lies about 1.97 eV higher.", "Holes, whose edge lies at Γ: 24.7 mₑ at 5° from c, 26.9 along b and 62 at 5° from the normal to the bc plane, with a harmonic mean of 31.9. Their density-of-states mass, that of one band with both spins which would hold as many carriers as all their valleys do, is 9.85 mₑ. At the edge's own wavevector, the next band of its spin lies 0.08 eV lower. Among the states within 0.1 eV of the edge, that vertical distance falls to zero. The other spin's edge lies about 0.21 eV lower.", "A check of the slopes at some points suggests that the interpolation makes the holes about 9% too light.", "The remaining notes are on the crystal's structure and ground state.", "The magnetic order is undecided, since the lowest states are too close to rank with confidence."], "on_the_method": {"known_error": "We have no test on magnets or on bands as narrow as its electrons' and holes', whose masses depend strongly on the functional and the U, and whose real carriers often hop as small polarons."}}, "run_times": {"this_property": ["Our DFT code, r²SCAN+U single point with band energies, 7 runs (68 atoms, 75 k-points, spin-polarised): from 39 s (bands at 1 k-point) to 3.8 min (bands at 160 k-points) on 16 vCPUs (AMD EPYC), summing to 19 min.", "BoltzTraP2, band interpolation and Boltzmann transport (68 atoms, 19 bands, 127 irreducible k-points): 6 s on 4 vCPUs (AMD EPYC).", "Together these used 5.1 vCPU-hours."]}}